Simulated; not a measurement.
{"formula": "Te2I", "space_group": "Pnma", "property": "Bader charges", "method": {"name": "r²SCAN+rVV10, with Bader's analysis of the density", "program": "our DFT code", "known_error": "In our tests on over 100 crystals, our DFT code's and VASP's mean charges of an element differed by 0.01 e in the median, and by about 0.3 e at most, in perchlorates, where our DFT code's match a calculation with all the electrons."}, "notes": ["Sites are numbered by element in the order of the structure's list, and are given only where an element's atoms differ by 0.05 e or more.", "A Bader charge is not an oxidation state: in a salt it's usually smaller, and in an alloy it also counts how the atoms share the space.", "Our own script averages the atoms' charges, and gives any maximum of the density on a bond between two like atoms of a non-metal or metalloid to those atoms.", "The values leave out spin–orbit coupling.", "The remaining notes are on the crystal's structure and ground state.", "With spin–orbit coupling a gap in r²SCAN+rVV10 is usually too narrow, so it needn't be nearer the real one than the gap without."], "caution": "The crystal's structure or ground state is in some doubt; see the notes after the results.", "values": {"mean_charges_e": {"Te": 0.18, "I": -0.35}, "charges_of_unlike_sites_e": {"Te1": 0.3, "Te2": 0.11, "Te3": 0.27, "Te4": 0.02, "I1": -0.38, "I2": -0.33}, "mean_basin_volumes_Å3": {"Te": 34.0, "I": 43.2}}, "structure": {"cell": {"a": 15.577, "b": 4.129, "c": 13.833}, "sites": [["Te", "4c", 0.075, 0.25, 0.2311], ["Te", "4c", 0.2222, 0.25, 0.5567], ["Te", "4c", 0.3157, 0.25, 0.1939], ["Te", "4c", 0.4105, 0.25, 0.5859], ["I", "4c", 0.1563, 0.25, 0.864], ["I", "4c", 0.4462, 0.25, 0.8952]], "relaxed_in": "r²SCAN+rVV10", "starting_structure": "a measured one from the Crystallography Open Database"}, "ground_state": {"method": "r²SCAN+rVV10", "program": "our DFT code", "energy_above_hull_meV_per_atom": 0, "magnetic_order": "none"}, "notes_on_the_results": {"notes": ["The remaining notes are on the crystal's structure and ground state.", "The ground state's band edges weren't searched for again with spin–orbit coupling, so its gap with that may be too wide.", "At its size, the gap in r²SCAN+rVV10 is typically 20 to 40% too narrow, by our tests, and can be under half the real one."]}, "run_times": {"this_property": ["Our DFT code, r²SCAN+rVV10 single point with Bader charges (24 atoms, 60 k-points): 94 s on 16 vCPUs (Intel Xeon)."]}}